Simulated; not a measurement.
{"formula": "Sr2Ni(SeO3)2Cl2", "space_group": "P2_1/c", "property": "band gap", "method": {"name": "HSE06, without phonons or spin–orbit coupling", "program": "dft", "known_error": "In our tests on 44 magnetic insulators of 3d metals, HSE06 missed the measured gap, mostly an edge of absorption, by 0.7 eV on average, and was usually too wide."}, "notes": ["Whether the gap is direct is judged in the zone of the magnetic cell, which is twice as large as the crystal's primitive cell and folds its bands.", "Excitations within a partly filled d shell can absorb light far below this gap.", "The remaining notes are on the crystal's structure and ground state.", "r²SCAN+U can choose the wrong magnetic order, or give one to a crystal that really has none."], "structure": {"cell": {"a": 5.351, "b": 6.466, "c": 13.082, "beta": 111.37}, "sites": [["Sr", "4e", 0.2832, 0.2013, 0.7667], ["Ni", "2a", 0, 0, 0], ["Se", "4e", 0.4212, 0.74, 0.927], ["Cl", "4e", 0.0622, 0.6773, 0.1041], ["O", "4e", 0.1244, 0.6249, 0.3797], ["O", "4e", 0.3835, 0.0778, 0.1056], ["O", "4e", 0.3812, 0.5722, 0.8246]], "relaxed_in": "r²SCAN+U (U = 2.4 eV on Ni)", "starting_structure": "a calculated one from the Materials Project"}, "values": {"band_gap_eV": 5.0, "gap_type": "direct", "least_direct_gap_eV": 5.0, "sizes_of_the_largest_moments_within_atomic_spheres_μB": {"Ni": 1.71}}, "ground_state": {"method": "r²SCAN+U", "program": "dft", "energy_above_hull_meV_per_atom": 0, "band_gap_eV": 3.87, "magnetic_order": "antiferromagnetic"}, "run_times": {"this_property": ["HSE06 single point with band energies (52 atoms, 9 k-points, bands at 10 k-points, spin-polarised): 3.2 min on 32 vCPUs (AMD EPYC)."]}}